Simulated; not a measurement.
{"material": "amorphous Zr₀.₇Ti₀.₃O₂ on GaP", "family": "amorphous insulators on silicon, germanium and other cubic channels", "design": {"channel": "GaP", "host": "Zr", "guest": "Ti", "share": 0.3, "nitrogen": 0}, "what": "one cell of amorphous Zr₀.₇Ti₀.₃O₂", "formula": "Ti10Zr23O66", "method": "Quenched from the melt with the learned potential PET-MAD, which also gave the vibrations, and relaxed with its cell in r²SCAN (our DFT code). The gap with vibrations is from one snapshot, so its difference from the gap at rest is noisy. A gap is at Γ. It passes over one filled level for every 20 anions, and up to as many empty ones that are spread over fewer than ten atoms. The optical permittivity is from r²SCAN in VASP.", "check_against_measurements": {"summary": "This method failed its check, against internal photoemission from one group on 12 channels and photoemission from seven groups on silicon. Between channels, a change in the insulator's conduction edge over the channel's valence edge was 0.68 eV off (root mean square), where 0.5 was allowed and predicting no change gives 0.70. A change of insulator was 0.69 eV off for electrons, against 0.64, and 0.87 for holes, against 0.92. Without silica, both were about twice as far off as predicting no change. Against internal photoemission, the conduction edges of insulators other than silica lay 0.5 eV too low on silicon, on average, and 0.5 eV too high on germanium. Barriers for holes were 0.7 eV too high on average, and Al₂O₃'s and HfO₂'s on silicon 0.9 to 2.3 eV too high. Nine of the alloy channels weren't compared, SiGe among them. The channel's gap, which the barrier for electrons subtracts, is unchecked, as are the density, the permittivity and the bonds.", "properties": {}}, "caveats": ["By our own rule, a cell is partly crystallised if its cations' strongest Bragg peak is over half a perfect crystal's. Glassy ones have 0.15 to 0.4 of it, and some lie between.", "The hybrid's gaps of these glasses can miss those of real films by about 2 eV either way. Silica's is 9.9 eV against a measured 8.9 (Afanas'ev and Stesmans, 2000)."], "quench_ps": 13.8, "partly_crystallised": false, "density_g_cm3": 4.837, "optical_permittivity_zz": 4.619, "gap_ev": {"r2scan": 3.453, "hse06": 4.631, "dielectric_dependent_pbe0": 5.077, "dielectric_dependent_pbe0_with_vibrations": 5.157}, "cations": {"Ti": {"anions_around": 5.8, "median_bond_angstrom": 1.925}, "Zr": {"anions_around": 6.435, "median_bond_angstrom": 2.132}}, "largest_force_left_ev_angstrom": 0.023, "structure_from_learned_potential": {"lattice_angstrom": [[10.753, 0.0, 0.0], [0.0, 10.753, 0.0], [0.0, 0.0, 10.753]], "sites_fractional": [["Ti", 0.4835, 0.9908, 0.649], ["Ti", 0.2186, 0.1287, 0.4722], ["Ti", 0.6959, 0.4465, 0.4828], ["Zr", 0.3347, 0.8369, 0.8838], ["Zr", 0.4266, 0.3327, 0.5965], ["O", 0.3705, 0.672, 0.4853], ["O", 0.9983, 0.1795, 0.3487], ["Zr", 0.5143, 0.6311, 0.3769], ["O", 0.8388, 0.3374, 0.4421], ["O", 0.4217, 0.0081, 0.811], ["O", 0.5394, 0.5135, 0.5373], ["O", 0.1707, 0.7848, 0.9721], ["O", 0.0278, 0.2204, 0.9437], ["Ti", 0.3027, 0.1101, 0.1062], ["O", 0.931, 0.8429, 0.6951], ["O", 0.9676, 0.9094, 0.9806], ["O", 0.5924, 0.9824, 0.1358], ["O", 0.5304, 0.1674, 0.6445], ["Zr", 0.9603, 0.7048, 0.5303], ["O", 0.722, 0.1774, 0.8979], ["O", 0.5935, 0.7956, 0.3291], ["O", 0.5782, 0.2929, 0.4479], ["Ti", 0.0505, 0.8331, 0.8522], ["O", 0.329, 0.4929, 0.6457], ["Zr", 0.7229, 0.7852, 0.7317], ["O", 0.9352, 0.9242, 0.4454], ["Zr", 0.0711, 0.2829, 0.1213], ["Zr", 0.8859, 0.0856, 0.9542], ["O", 0.7495, 0.9465, 0.9552], ["O", 0.4468, 0.5399, 0.2357], ["O", 0.9508, 0.6427, 0.3631], ["O", 0.0833, 0.8453, 0.2071], ["O", 0.7363, 0.4629, 0.9802], ["O", 0.9091, 0.6499, 0.0983], ["O", 0.83, 0.8955, 0.2306], ["Zr", 0.9309, 0.3962, 0.6158], ["Zr", 0.1375, 0.1664, 0.7907], ["O", 0.1331, 0.7812, 0.5287], ["O", 0.3344, 0.9373, 0.0715], ["O", 0.7292, 0.3155, 0.6393], ["Zr", 0.6964, 0.3475, 0.8274], ["O", 0.2608, 0.1409, 0.9299], ["O", 0.2776, 0.2984, 0.0886], ["O", 0.4896, 0.1677, 0.0237], ["Zr", 0.5788, 0.0211, 0.9267], ["Zr", 0.18, 0.5176, 0.7566], ["Zr", 0.2854, 0.8491, 0.4646], ["O", 0.2701, 0.4579, 0.9123], ["Zr", 0.7981, 0.7991, 0.069], ["O", 0.1841, 0.6295, 0.1833], ["O", 0.0458, 0.4608, 0.0248], ["Zr", 0.3007, 0.494, 0.1107], ["O", 0.6363, 0.9474, 0.7387], ["O", 0.335, 0.0283, 0.5423], ["O", 0.2992, 0.2767, 0.4738], ["O", 0.3086, 0.2564, 0.7333], ["O", 0.6467, 0.6888, 0.1132], ["Zr", 0.5701, 0.1522, 0.2163], ["Zr", 0.6244, 0.4812, 0.133], ["O", 0.1558, 0.4148, 0.2372], ["O", 0.4136, 0.8327, 0.6301], ["O", 0.5216, 0.8423, 0.946], ["O", 0.5187, 0.368, 0.7886], ["O", 0.047, 0.6464, 0.8244], ["O", 0.8652, 0.4351, 0.787], ["Ti", 0.4267, 0.647, 0.6545], ["Zr", 0.0028, 0.9975, 0.2691], ["Zr", 0.7333, 0.9082, 0.4024], ["O", 0.9172, 0.3781, 0.2061], ["O", 0.0957, 0.115, 0.5942], ["O", 0.0471, 0.5431, 0.5973], ["O", 0.6751, 0.5249, 0.3324], ["O", 0.9026, 0.1345, 0.1412], ["O", 0.3093, 0.6781, 0.7797], ["O", 0.8076, 0.7121, 0.8844], ["O", 0.0834, 0.3451, 0.7249], ["O", 0.593, 0.0007, 0.4986], ["O", 0.4792, 0.4269, 0.0367], ["Zr", 0.9129, 0.5506, 0.9311], ["Ti", 0.8512, 0.2459, 0.2955], ["Ti", 0.2229, 0.7912, 0.1413], ["Zr", 0.0169, 0.5477, 0.2213], ["O", 0.5793, 0.669, 0.7238], ["O", 0.1434, 0.1022, 0.1579], ["O", 0.8155, 0.0854, 0.5793], ["O", 0.1764, 0.9943, 0.3753], ["O", 0.6738, 0.3059, 0.1923], ["O", 0.3937, 0.1323, 0.2546], ["Zr", 0.4963, 0.8122, 0.1405], ["Ti", 0.9525, 0.0048, 0.6115], ["O", 0.174, 0.9292, 0.7917], ["Ti", 0.6625, 0.1681, 0.5316], ["O", 0.7596, 0.7814, 0.5406], ["Zr", 0.381, 0.2987, 0.9099], ["O", 0.8101, 0.5431, 0.5671], ["O", 0.3504, 0.8066, 0.2796], ["O", 0.7247, 0.1133, 0.3434], ["O", 0.9633, 0.0697, 0.7794], ["O", 0.3698, 0.6962, 0.0514]]}, "structure_after_r2scan": {"lattice_angstrom": [[10.911, -0.41, -0.326], [-0.41, 10.612, -0.036], [-0.326, -0.036, 10.797]], "sites_fractional": [["Ti", 0.4883, 0.0019, 0.6572], ["Ti", 0.2139, 0.1249, 0.4791], ["Ti", 0.701, 0.4331, 0.4693], ["Zr", 0.3192, 0.8571, 0.8823], ["Zr", 0.4183, 0.3402, 0.6119], ["O", 0.4007, 0.6871, 0.488], ["O", 0.0011, 0.163, 0.3635], ["Zr", 0.5485, 0.6431, 0.4002], ["O", 0.8458, 0.3276, 0.4423], ["O", 0.4291, 0.0284, 0.8143], ["O", 0.553, 0.4828, 0.5288], ["O", 0.1573, 0.7885, 0.9689], ["O", 0.0342, 0.2145, 0.9434], ["Ti", 0.3016, 0.1175, 0.1127], ["O", 0.9221, 0.8287, 0.6813], ["O", 0.9633, 0.9126, 0.9751], ["O", 0.5795, 0.9898, 0.1398], ["O", 0.5305, 0.1781, 0.6337], ["Zr", 0.9754, 0.6924, 0.5285], ["O", 0.7216, 0.1714, 0.8972], ["O", 0.598, 0.8061, 0.3155], ["O", 0.5951, 0.2715, 0.4113], ["Ti", 0.0364, 0.8279, 0.8517], ["O", 0.3274, 0.5028, 0.6513], ["Zr", 0.7166, 0.7845, 0.7215], ["O", 0.935, 0.8997, 0.4503], ["Zr", 0.0797, 0.2847, 0.1199], ["Zr", 0.8838, 0.083, 0.949], ["O", 0.7418, 0.9444, 0.9738], ["O", 0.4585, 0.5871, 0.2422], ["O", 0.9571, 0.6294, 0.3619], ["O", 0.071, 0.8353, 0.1935], ["O", 0.7305, 0.4591, 0.9676], ["O", 0.8921, 0.6301, 0.1026], ["O", 0.8312, 0.8939, 0.2325], ["Zr", 0.9293, 0.3888, 0.6184], ["Zr", 0.1334, 0.1625, 0.7926], ["O", 0.1487, 0.7684, 0.5211], ["O", 0.3252, 0.9448, 0.0644], ["O", 0.7323, 0.3034, 0.6304], ["Zr", 0.6942, 0.3353, 0.8176], ["O", 0.2608, 0.1412, 0.9298], ["O", 0.2814, 0.3009, 0.0926], ["O", 0.4922, 0.1797, 0.0302], ["Zr", 0.5769, 0.0254, 0.9461], ["Zr", 0.1793, 0.5193, 0.7655], ["Zr", 0.2947, 0.8531, 0.459], ["O", 0.273, 0.4595, 0.9184], ["Zr", 0.8075, 0.7955, 0.0693], ["O", 0.1932, 0.6387, 0.1973], ["O", 0.0419, 0.4648, 0.0252], ["Zr", 0.3107, 0.5096, 0.122], ["O", 0.6329, 0.9431, 0.7423], ["O", 0.335, 0.0339, 0.5435], ["O", 0.2981, 0.278, 0.4759], ["O", 0.3021, 0.262, 0.7373], ["O", 0.6476, 0.6956, 0.0997], ["Zr", 0.5733, 0.1657, 0.224], ["Zr", 0.6424, 0.4918, 0.1276], ["O", 0.1713, 0.4222, 0.233], ["O", 0.3922, 0.8458, 0.6475], ["O", 0.5008, 0.8458, 0.948], ["O", 0.5187, 0.3685, 0.7971], ["O", 0.0391, 0.6399, 0.8166], ["O", 0.8675, 0.4191, 0.7909], ["Ti", 0.4111, 0.6661, 0.6646], ["Zr", 0.0092, 0.9898, 0.2646], ["Zr", 0.7395, 0.9152, 0.4025], ["O", 0.9405, 0.3697, 0.2178], ["O", 0.0965, 0.1035, 0.5981], ["O", 0.0566, 0.5346, 0.5969], ["O", 0.6842, 0.5289, 0.3306], ["O", 0.9119, 0.1335, 0.1393], ["O", 0.2941, 0.688, 0.7861], ["O", 0.8162, 0.7161, 0.8765], ["O", 0.0793, 0.3381, 0.7269], ["O", 0.5817, 0.9989, 0.4967], ["O", 0.4807, 0.4395, 0.0543], ["Zr", 0.9095, 0.549, 0.9279], ["Ti", 0.8671, 0.2343, 0.2973], ["Ti", 0.2192, 0.8022, 0.1418], ["Zr", 0.0266, 0.551, 0.2187], ["O", 0.5664, 0.6662, 0.7268], ["O", 0.1442, 0.1032, 0.1627], ["O", 0.8073, 0.0565, 0.5579], ["O", 0.1731, 0.9875, 0.3765], ["O", 0.6887, 0.3144, 0.1853], ["O", 0.3967, 0.1374, 0.2559], ["Zr", 0.4938, 0.8037, 0.142], ["Ti", 0.9493, 0.9952, 0.6076], ["O", 0.1548, 0.9358, 0.7887], ["Ti", 0.6615, 0.1614, 0.5197], ["O", 0.7095, 0.7685, 0.5306], ["Zr", 0.3824, 0.3047, 0.92], ["O", 0.8196, 0.5379, 0.5653], ["O", 0.3454, 0.8341, 0.2753], ["O", 0.7298, 0.1052, 0.3345], ["O", 0.9469, 0.0671, 0.771], ["O", 0.3495, 0.6995, 0.0517]]}, "run_times": ["r²SCAN and HSE06 on the channel's crystal in our DFT code (8 atoms): 15 s on 16 vCPUs (AMD EPYC).", "melt, quench and vibrations of the glass with PET-MAD, 6 runs (99 atoms): 1,515 to 1,631 s each on 4 vCPUs (AMD EPYC).", "r²SCAN relaxation of the glass in our DFT code, 6 runs (99 atoms): 95 to 451 s each on 16 vCPUs (AMD EPYC, Intel Xeon).", "levels of the glass in our DFT code, once with HSE06 and twice with dielectric-dependent PBE0, 6 runs (99 atoms): 178 to 382 s each on 16 vCPUs (AMD EPYC, Intel Xeon).", "melt and quench of the insulator on the channel with PET-MAD, 10 runs (220 atoms): 742 to 2,290 s each on 16 vCPUs (AMD EPYC, Intel Xeon).", "r²SCAN relaxation of the stack in our DFT code, 10 runs (220 atoms): 167 to 318 s each on 16 vCPUs (AMD EPYC, Intel Xeon)."]}